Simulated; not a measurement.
{"formula": "Ba2MgZrS5", "space_group": "Cmc2_1", "property": "relaxed structure and formation energy", "method": {"name": "r²SCAN+rVV10", "program": "dft", "known_error": "On compounds with a large volume per atom in our tests, it missed measured formation enthalpies by 0.06 eV per atom and volumes by 1.7% on average. Its competing phases and elements may have used any of our builds. Put on one zero, their energies agreed within 0.13 meV per atom in nine of ten, but about one magnetic run in fifty ended in another state."}, "notes": ["A learned potential took the relaxation's first steps, and DFT finished it. No distortion of lower symmetry was looked for, except any that an order of spins or orbitals brings, so the crystal may be unstable against one.", "The hull is built from a list of measured and predicted phases of these elements, in the same method. Most of those were relaxed by a learned potential and then loosely by DFT, which in a few left the potential's cell as it was.", "In our tests the cohesive energies of 22 transition metals missed by 0.4 eV per atom on average, and a compound carries its elements' errors in proportion.", "A label such as Ba1 counts that element's sites, in the structure's order.", "Our list of phases has no other structure of this formula, so none was compared.", "The gap in r²SCAN+rVV10 is typically 20 to 30% too narrow, by our tests."], "structure": {"cell": {"a": 4.024, "b": 17.643, "c": 12.822}, "sites": [["Ba", "4a", 0, 0.1071, 0], ["Ba", "4a", 0, 0.1303, 0.378], ["Mg", "4a", 0, 0.4456, 0.2342], ["Zr", "4a", 0, 0.212, 0.6677], ["S", "4a", 0, 0.0644, 0.6317], ["S", "4a", 0, 0.283, 0.0366], ["S", "4a", 0, 0.3073, 0.3023], ["S", "4a", 0, 0.3515, 0.684], ["S", "4a", 0, 0.498, 0.9012]], "relaxed_in": "r²SCAN+rVV10", "before_relaxation": {"source": "a calculated one from the Alexandria database", "space_group": "Cmc2_1", "cell": {"a": 4.066, "b": 17.854, "c": 13.01}, "sites": [["Ba", "4a", 0, 0.1064, 0], ["Ba", "4a", 0, 0.1291, 0.3762], ["Mg", "4a", 0, 0.4422, 0.2323], ["Zr", "4a", 0, 0.2132, 0.6648], ["S", "4a", 0, 0.0662, 0.6303], ["S", "4a", 0, 0.2823, 0.0346], ["S", "4a", 0, 0.3055, 0.2977], ["S", "4a", 0, 0.3517, 0.6822], ["S", "4a", 0, 0.4997, 0.8973]]}}, "values": {"formation_energy_eV_per_atom": -2.087, "energy_above_hull_meV_per_atom": 39, "cohesive_energy_eV_per_atom": 5.16, "band_gap_eV": 1.41, "gap_is_direct": false, "least_direct_gap_eV": 1.47, "density_g_per_cm3": 4.02, "volume_Å3_per_atom": 25.29, "magnetic_order": "none", "dimensions_of_bonding": 3, "is_polar": true, "nearest_neighbours_Å": {"Mg–S": 2.36, "Zr–S": 2.47, "Ba–S": 3.04}, "neighbours": {"Ba1": "8 S at 3.06 to 3.57 Å", "Ba2": "8 S at 3.04 to 3.46 Å", "Mg": "4 S (1 at 2.36, 2 at 2.41 and 1 at 2.59 Å) [MgS₄, with angles of 95, 97, 113 and 122°]", "Zr": "6 S at 2.47 to 2.67 Å [ZrS₆ octahedron, angles 81 to 100°]", "S1": "2 Mg at 2.41 Å, 1 Zr at 2.65 Å and 2 Ba at 3.46 and 3.47 Å", "S2": "2 Zr at 2.62 Å (100° apart) and 3 Ba (1 at 3.14 and 2 at 3.24 Å)", "S3": "1 Mg at 2.59 Å, 2 Zr at 2.67 Å and 3 Ba (1 at 3.27 and 2 at 3.57 Å)", "S4": "1 Zr at 2.47 Å and 4 Ba (2 at 3.19 and 2 at 3.21 Å)", "S5": "1 Mg at 2.36 Å and 4 Ba (2 at 3.04 and 2 at 3.06 Å)"}, "shortest_distances_of_other_pairs_Å": {"Mg–Zr": 3.54, "Ba–Zr": 3.98}, "lowest_mixture_of_other_formulas": [{"formula": "Ba2ZrS4", "space_group": "I4/mmm", "share_of_atoms": 0.778, "formation_energy_eV_per_atom": -2.249, "structure_is_from": "the Materials Project"}, {"formula": "MgS", "space_group": "Fm-3m", "share_of_atoms": 0.222, "formation_energy_eV_per_atom": -1.699, "structure_is_from": "the Materials Project"}], "energy_above_that_mixture_meV_per_atom": 39}, "notes_on_the_results": {"notes": ["Through its 8 S, Ba1 shares faces with 3 Ba, edges with 3 Ba, 2 Mg and 3 Zr, and corners with 4 Ba, 2 Mg and 3 Zr. Through its 8 S, Ba2 shares faces with 3 Ba and 1 Zr, edges with 3 Ba and 2 Zr, and corners with 4 Ba, 5 Mg and 2 Zr. Through its 4 S, Mg shares edges with 2 Ba and 2 Zr, and corners with 7 Ba and 2 Mg (Mg–S–Mg 113°). Through its 6 S, Zr shares a face with 1 Ba, edges with 5 Ba, 2 Mg and 2 Zr, and corners with 5 Ba.", "The formation energy is relative to bcc Ba, hcp Mg, ω-Zr (lower in r²SCAN+rVV10 than its usual form) and orthorhombic S₈.", "No moments survive from a start with parallel spins.", "The band gap is indirect, from Γ to the zone-boundary point k = (0, 1, 0). The least direct gap lies at Γ. Here k is in the reciprocal axes of the conventional cell."]}, "run_times": {"relaxation_and_ground_state": ["The learned potential PET-MAD, first guess at the structure, which DFT may not use (18 atoms): 11 s on 4 vCPUs (Intel Xeon).", "r²SCAN+rVV10 single point (18 atoms, 20 k-points, spin-polarised): 29 s on 4 vCPUs (AMD EPYC).", "r²SCAN+rVV10 single point (18 atoms, 120 k-points): 15 s on 16 vCPUs (AMD EPYC).", "r²SCAN+rVV10 relaxation (18 atoms, 20 k-points, 7 steps): 18 s on 16 vCPUs (AMD EPYC).", "r²SCAN+rVV10 single point with band energies (18 atoms, 24 k-points, bands at 48 k-points): 16 s on 16 vCPUs (AMD EPYC).", "r²SCAN+rVV10 single point with band energies (18 atoms, 24 k-points, bands at 8 k-points): 23 s on 4 vCPUs (AMD EPYC).", "Together these used 17 vCPU-minutes."]}}